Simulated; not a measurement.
{"formula": "ScSbTe3", "space_group": "Pnma", "property": "orbital make-up of the electronic states", "method": {"name": "r²SCAN+rVV10, with Löwdin's projections of the states", "program": "our DFT code", "known_error": "In our tests on 61 crystals, our DFT code and VASP agreed within 0.05 eV on a centre and 1 point on a share nine times in ten, but another choice of orbitals often changes a share by 10 to 60% of itself, and typically moves a centre by 0.1 eV, or by 0.3 for an early metal's d and 0.7 for a metal's p."}, "notes": ["Our DFT code projects the states on free atoms' orbitals, made orthogonal by Löwdin's method, and our own script averages over energy, so counts and shares are approximate.", "A shell's centre is the mean energy of the middle 80% of its filled states, over all its element's atoms, and its marks are the means around their 10% and 90% points. Its count includes its share of the bonds, so a formally empty shell has one too.", "Energies are from the valence-band top, and states are counted down to −17 eV. A shell may have gaps between its marks, so its centre is a mean and needn't be a level. Weight in a distant band can pull a mark far out, and the centre too.", "The shares of the highest filled and the lowest empty state are means over any states that are degenerate with them. Those within 0.3 eV can differ, since a flatter band nearby can outweigh that state.", "The rest of the states lies in shells that aren't named, such as most elements' outer s, or in no orbital, as between the atoms. Most metals' empty p shells aren't projected on, so their neighbours' counts and shares take in part of that weight.", "The d shell of Sc is wide enough to take in part of the neighbours' states, so its weight in the filled states can be too high.", "These states are calculated without spin–orbit coupling, which would split Sb 5p and Te 5p.", "The remaining notes are on the crystal's structure and ground state.", "Without spin–orbit coupling, a narrow gap in r²SCAN+rVV10 of a compound of Sb, Te, Hg or Tl can be too wide as well as too narrow.", "With spin–orbit coupling a gap in r²SCAN+rVV10 is usually too narrow, so it needn't be nearer the real one than the gap without."], "caution": "The crystal's structure or ground state is in some doubt; see the notes after the results.", "values": {"filled_shells": {"Sc 3d": {"electrons_per_atom": 1.7, "centre_eV": -2.05, "lower_mark_eV": null, "upper_mark_eV": -0.9}, "Sb 5s": {"electrons_per_atom": 1.9, "centre_eV": -9.08, "lower_mark_eV": -12.5, "upper_mark_eV": -3.2}, "Sb 5p": {"electrons_per_atom": 2.7, "centre_eV": null, "lower_mark_eV": null, "upper_mark_eV": -1.6}, "Te 5s": {"electrons_per_atom": 1.8, "centre_eV": -10.85, "lower_mark_eV": -12.3, "upper_mark_eV": -7.7}, "Te 5p": {"electrons_per_atom": 4.5, "centre_eV": -2.36, "lower_mark_eV": -4.5, "upper_mark_eV": -0.9}}, "shares_within_0.3_eV_of_the_valence_band_top_percent": {"Te 5p": 79, "Sb 5p": 8, "Sc 3d": 5, "Sb 5s": 4, "Te 5s": 1, "the rest": 3}, "shares_within_0.3_eV_of_the_conduction_band_bottom_percent": {"Sb 5p": 36, "Te 5p": 25, "Sc 3d": 25, "Te 5s": 4, "Sb 5s": 3, "the rest": 7}, "shares_of_the_highest_filled_state_percent": {"Te 5p": 82, "Sb 5p": 5, "Sb 5s": 5, "Sc 3d": 4, "Te 5s": 1, "the rest": 3}, "shares_of_the_lowest_empty_state_percent": {"Te 5p": 41, "Sb 5p": 39, "Te 5s": 6, "Sc 3d": 6, "Sb 5s": 4, "the rest": 5}}, "structure": {"cell": {"a": 10.54, "b": 4.187, "c": 14.708}, "sites": [["Sc", "4c", 0.1518, 0.25, 0.0357], ["Sb", "4c", 0.047, 0.25, 0.6447], ["Te", "4c", 0.1666, 0.25, 0.4688], ["Te", "4c", 0.2885, 0.25, 0.2102], ["Te", "4c", 0.4944, 0.25, 0.6212]], "relaxed_in": "r²SCAN+rVV10", "starting_structure": "a calculated one from the Alexandria database"}, "ground_state": {"method": "r²SCAN+rVV10", "program": "our DFT code", "energy_above_hull_meV_per_atom": 21, "magnetic_order": "none"}, "notes_on_the_results": {"notes": ["Part of Sb 5p lies far down, among the s bands, which pull its lower mark down to −8.9 eV, and can pull its centre too, which comes out at −3.71 eV, so neither is given as a value.", "Part of Sc 3d lies far down, among the s bands, which pull its lower mark down to −6.9 eV, so that isn't given as a value.", "The remaining notes are on the crystal's structure and ground state.", "The ground state's band edges weren't searched for again with spin–orbit coupling, so its gap with that may be too wide."]}, "run_times": {"this_property": ["Our DFT code, r²SCAN+rVV10 single point with density of states (20 atoms, 63 k-points, 312-point k-mesh for the density of states): 77 s on 16 vCPUs (AMD EPYC)."]}}